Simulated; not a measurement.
{"formula": "Sc6CuIn5", "space_group": "Cmmm", "property": "a calculation that gave no result", "of": {"calculation": "magnetocrystalline anisotropy", "settings": {"functional": "r2SCAN", "self-consistent": false}}, "method": {"name": "magnetocrystalline anisotropy, for the crystal as relaxed in r²SCAN", "program": "dft"}, "caution": "The crystal's structure or ground state is in some doubt; see the notes after the results.", "structure": {"cell": {"a": 4.53, "b": 13.627, "c": 8.335}, "sites": [["Sc", "4k", 0, 0, 0.2396], ["Sc", "8n", 0, 0.336, 0.2439], ["Cu", "2b", 0.5, 0, 0], ["In", "2c", 0.5, 0, 0.5], ["In", "4i", 0, 0.1628, 0], ["In", "4j", 0, 0.167, 0.5]], "relaxed_in": "r²SCAN", "starting_structure": "a calculated one from the Alexandria database"}, "ground_state": {"method": "r²SCAN", "program": "dft", "energy_above_hull_meV_per_atom": 48, "magnetic_order": "antiferromagnetic", "kind_of_order_is_decided_in_this_method": false}, "notes_on_the_results": {"notes": ["The anisotropy is not settled, since the spins' response to spin–orbit coupling could not be solved.", "The remaining notes are on the crystal's structure and ground state.", "The magnetic order is undecided, since the lowest states are too close to rank with confidence. DFT often gives a metal weak moments that the real one lacks, so this one's may not be real."]}, "run_times": {"this_calculation": ["r²SCAN single point with force-theorem magnetic anisotropy, stopped by an error (12 atoms, 144 k-points, spin-polarised): 73 s on 16 vCPUs (AMD EPYC)."]}}